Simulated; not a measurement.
{"formula": "Ba6PdSb2N", "space_group": "P2_1/c", "property": "relaxed structure and formation energy", "method": {"name": "r²SCAN+rVV10", "program": "dft"}, "notes": ["The values with spin–orbit coupling rest on a further run, with no atom moved and the spins started along c. All the others leave it out.", "The hull is built from a list of measured and predicted phases of these elements, in the same method. Most of those were relaxed by a learned potential and then loosely by DFT, which in a few left the potential's cell as it was.", "In our tests the cohesive energies of 22 transition metals missed by 0.4 eV per atom on average, and a compound carries its elements' errors in proportion.", "A label such as Ba1 counts that element's sites, in the structure's order.", "The formation energy is relative to bcc Ba, fcc Pd (ferromagnetic in r²SCAN+rVV10, unlike the real metal; the moments lower that metal by about 10 meV per Pd atom), rhombohedral Sb and N₂ molecules.", "Our list of phases has no other structure of this formula, so none was compared."], "caution": "Some of these results are doubtful; see the notes after them.", "structure": {"cell": {"a": 7.716, "b": 8.544, "c": 13.641, "beta": 124.33}, "sites": [["Ba", "4e", 0.1591, 0.1781, 0.4539], ["Ba", "4e", 0.2828, 0.7112, 0.454], ["Ba", "4e", 0.358, 0.0277, 0.2664], ["Pd", "2a", 0, 0, 0], ["Sb", "4e", 0.2155, 0.0809, 0.7511], ["N", "2d", 0.5, 0, 0.5]], "relaxed_in": "r²SCAN+rVV10", "before_relaxation": {"source": "a calculated one from the Alexandria database", "space_group": "P2_1/c", "cell": {"a": 7.847, "b": 8.684, "c": 13.828, "beta": 124.32}, "sites": [["Ba", "4e", 0.1549, 0.1757, 0.4501], ["Ba", "4e", 0.2801, 0.7093, 0.451], ["Ba", "4e", 0.3654, 0.0307, 0.2668], ["Pd", "2a", 0, 0, 0], ["Sb", "4e", 0.2158, 0.0842, 0.7513], ["N", "2d", 0.5, 0, 0.5]]}}, "values": {"formation_energy_eV_per_atom": -0.917, "energy_above_hull_meV_per_atom": 104, "cohesive_energy_eV_per_atom": 3.74, "band_gap_eV": 0.0, "states_at_fermi_level_per_eV_per_atom": 0.22, "unenhanced_sommerfeld_coefficient_mJ_per_K2_per_mol_of_atoms": 0.52, "density_g_per_cm3": 5.31, "volume_Å3_per_atom": 37.13, "magnetic_order": "ferromagnetic", "kind_of_order_is_decided_in_this_method": true, "net_moment_μB_per_formula_unit": 0.97, "formation_energy_with_spin_orbit_eV_per_atom": -0.918, "band_gap_with_spin_orbit_eV": 0.0, "states_at_fermi_level_with_spin_orbit_per_eV_per_atom": 0.22, "dimensions_of_bonding": 3, "is_polar": false, "nearest_neighbours_Å": {"Ba–N": 2.73, "Ba–Pd": 3.09, "Ba–Sb": 3.46}, "neighbours": {"Ba1": "1 N at 2.79 Å, 1 Pd at 3.22 Å, 3 Sb (1 at 3.46, 1 at 3.67 and 1 at 3.91 Å) and 3 Ba (1 at 3.86, 1 at 3.87 and 1 at 3.94 Å)", "Ba2": "1 N at 2.85 Å, 1 Pd at 3.16 Å (N–Ba–Pd 147°), 3 Sb (1 at 3.54, 1 at 3.69 and 1 at 3.85 Å) and 4 Ba at 3.86 to 4.10 Å", "Ba3": "1 N at 2.73 Å, 1 Pd at 3.09 Å (N–Ba–Pd 150°) and 2 Sb at 3.49 and 3.55 Å", "Pd": "6 Ba (2 at 3.09, 2 at 3.16 and 2 at 3.22 Å) [octahedron, angles 86 to 94°]", "Sb": "8 Ba at 3.46 to 3.91 Å [1 more Ba at 4.39 Å]", "N": "6 Ba (2 at 2.73, 2 at 2.79 and 2 at 2.85 Å) [NBa₆ octahedron, angles 87 to 93°]"}, "lowest_mixture_of_other_formulas": [{"formula": "Ba3SbN", "space_group": "P6_3/mmc", "share_of_atoms": 0.5, "formation_energy_eV_per_atom": -1.132, "structure_is_from": "the Materials Project"}, {"formula": "Ba5Sb3", "space_group": "P6_3/mcm", "share_of_atoms": 0.267, "formation_energy_eV_per_atom": -1.262, "structure_is_from": "the Materials Project"}, {"formula": "Ba5Pd4", "space_group": "Pnma", "share_of_atoms": 0.15, "formation_energy_eV_per_atom": -0.52, "structure_is_by_analogy": true}, {"formula": "Ba3Pd2", "space_group": "R-3", "share_of_atoms": 0.083, "formation_energy_eV_per_atom": -0.483, "structure_is_by_analogy": true}], "energy_above_that_mixture_meV_per_atom": 104}, "notes_on_the_results": {"notes": ["DFT reaches this structure both by itself and after a learned potential has taken the relaxation's first steps. No distortion of lower symmetry was looked for, except any that an order of spins or orbitals brings, so the crystal may be unstable against one.", "The states at the Fermi level are averaged over about 0.1 eV. Its bands overlap so little that this average may be what gives it most of them, so they and the Sommerfeld coefficient are only rough.", "DFT often gives a metal weak moments that the real one lacks, so this one's may not be real.", "It has no gap, as the valence and conduction bands overlap, by at least 0.08 eV.", "With spin–orbit coupling it has no gap, as the valence and conduction bands, of both spins together, overlap by at least 0.08 eV. Without it there is none, as they overlap by at least 0.08 eV. The two overlaps come from different k-points, so a change in them needn't all be the coupling's."], "on_the_method": {"known_error": "On compounds with a large volume per atom in our tests, it missed measured formation enthalpies by 0.06 eV per atom and volumes by 1.7% on average. Its competing phases and elements may have used any of our builds. Put on one zero, their energies agreed within 0.13 meV per atom in nine of ten, but about one magnetic run in fifty ended in another state."}}, "run_times": {"relaxation_and_ground_state": ["The learned potential PET-MAD, first guess at the structure, which DFT may not use (20 atoms): 13 s on 4 vCPUs (AMD EPYC).", "r²SCAN+rVV10 single point, 11 runs (20 atoms): from 16 s (72 k-points, light settings) to 1.7 min (72 k-points, spin-polarised, light settings) on 16 vCPUs (Intel Xeon), summing to 8.9 min.", "r²SCAN+rVV10 relaxation, 6 runs (20 atoms): from 21 s (24 k-points, spin-polarised, 2 steps) to 2.0 min (60 k-points, spin-polarised, 7 steps) on 16 vCPUs (Intel Xeon), summing to 5.9 min.", "r²SCAN+rVV10 single point with band energies, 4 runs (20 atoms, 120 k-points, spin-polarised): from 90 s (bands at 2 k-points) to 3.3 min (bands at 127 k-points) on 16 vCPUs (Intel Xeon), summing to 9.1 min.", "r²SCAN+rVV10 single point with density of states (20 atoms, 36 k-points, 288-point k-mesh for the density of states, spin-polarised): 81 s on 16 vCPUs (Intel Xeon).", "r²SCAN+rVV10+SOC single point with density of states (20 atoms, 36 k-points, 288-point k-mesh for the density of states): 5.7 min on 16 vCPUs (Intel Xeon).", "r²SCAN+rVV10+SOC single point with band energies (20 atoms, 36 k-points, bands at 19 k-points): 2.0 min on 16 vCPUs (Intel Xeon).", "Together these used 8.8 vCPU-hours."]}}